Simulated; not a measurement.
{"formula": "Sm4Mg7Ge6", "space_group": "C2/m", "property": "Bader charges", "method": {"name": "r²SCAN, with Bader's analysis of the density", "program": "our DFT code", "known_error": "In our tests on ten compounds of lanthanides with 4f in the core, our DFT code's charge on the lanthanide was 0.03 to 0.08 e higher than VASP's, and no other element's differed by more."}, "notes": ["Sites are numbered by element in the order of the structure's list, and are given only where an element's atoms differ by 0.05 e or more.", "A Bader charge is not an oxidation state: in a salt it's usually smaller, and in an alloy it also counts how the atoms share the space.", "Our own script averages the atoms' charges, and gives any maximum of the density on a bond between two like atoms of a non-metal or metalloid to those atoms.", "Electrons between the atoms, as in an electride, count as an atom's unless the density has a maximum there.", "The remaining notes are on the crystal's structure and ground state.", "Sm is calculated as trivalent, with its 4f electrons held in the core, so their moment and levels are left out. Its PAW file is pslibrary's, regenerated with an added f projector that was set by agreement with VASP."], "structure": {"cell": {"a": 16.519, "b": 4.383, "c": 12.414, "beta": 122.29}, "sites": [["Sm", "4i", 0.1305, 0, 0.3399], ["Sm", "4i", 0.233, 0, 0.1133], ["Mg", "2a", 0, 0, 0], ["Mg", "4i", 0.1895, 0, 0.6534], ["Mg", "4i", 0.4373, 0, 0.1023], ["Mg", "4i", 0.4596, 0, 0.3604], ["Ge", "4i", 0.1098, 0, 0.8134], ["Ge", "4i", 0.3511, 0, 0.4775], ["Ge", "4i", 0.3786, 0, 0.8464]], "relaxed_in": "r²SCAN", "starting_structure": "a calculated one from the Materials Project"}, "values": {"mean_charges_e": {"Sm": 1.41, "Mg": 1.49, "Ge": -2.68}, "charges_of_unlike_sites_e": {"Sm1": 1.53, "Sm2": 1.28, "Mg1": 1.45, "Mg2": 1.51, "Mg3": 1.48, "Mg4": 1.5, "Ge1": -2.77, "Ge2": -2.59, "Ge3": -2.67}, "mean_basin_volumes_Å3": {"Sm": 21.2, "Mg": 7.2, "Ge": 40.8}}, "ground_state": {"method": "r²SCAN", "program": "our DFT code", "energy_above_hull_meV_per_atom": 2, "magnetic_order_without_4f_moments": "none"}, "run_times": {"this_property": ["Our DFT code, r²SCAN single point with Bader charges (17 atoms, 240 k-points): 26 s on 16 vCPUs (AMD EPYC)."]}}